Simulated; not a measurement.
{"formula": "Nb6Mo5Zn", "space_group": "Immm", "property": "optical response and colour of a metal", "method": {"name": "r²SCAN", "program": "dft", "known_error": "In our tests on 21 metals, its reflectance near 633 nm missed the measured one by 4 percentage points in the median, but by 19 to 28 in copper, TiN and AuAl₂, and in an earlier test by 38 in VN."}, "notes": ["The spectrum is that of independent particles, without local fields or spin–orbit coupling. The free electrons' damping isn't calculated, but taken as 0.1 eV. The transitions between bands are smeared by 0.1 eV, and their lifetimes, which would smooth peaks and dips, are left out.", "A reflectance is a flat surface's at normal incidence, and the colour is that of its mirror reflection in daylight. They and ε are means over polarisations. The film is free-standing and has that mean ε, and the sunlight is AM1.5G. The sphere is far smaller than the wavelength, and a value for a range is a mean over photon energy.", "The lowest plasmon is taken as the first energy at which ε₁ rises through zero with an ε₂ under 2, or under 5 if that zero is sharp. The strongest peak of energy loss can lie far higher. Over 8 eV ε₁ often grazes zero, so the plasmon can be many eV wide, and another zero could have counted. Its energy hasn't been tested against measurement."], "structure": {"cell": {"a": 4.523, "b": 6.455, "c": 13.661}, "sites": [["Nb", "4g", 0, 0.2424, 0], ["Nb", "8l", 0, 0.2523, 0.332], ["Mo", "2b", 0, 0.5, 0.5], ["Mo", "4i", 0, 0, 0.1679], ["Mo", "4j", 0.5, 0, 0.3388], ["Zn", "2c", 0.5, 0.5, 0]], "relaxed_in": "r²SCAN", "starting_structure": "a calculated one from the Alexandria database"}, "values": {"unscreened_plasma_energy_of_free_electrons_eV": 4.71, "least_unscreened_plasma_energy_over_polarisations_eV": 4.36, "polarisation_of_plasmon_and_onset": "along b", "lowest_plasmon_eV": 11.78, "interband_onset_eV": null, "reflectance_percent": {"450 nm": 57, "550 nm": 62, "633 nm": 64, "650 nm": 64}, "permittivity_at_633_nm": {"ε1": -5.1, "ε2": 32}, "interband_ε2": {"0.5 eV": 104, "0.75 eV": 82, "1 eV": 61, "1.25 eV": 49, "1.5 eV": 40, "2 eV": 31, "3 eV": 21, "5 eV": 16}, "plasmonic_quality_−ε1/ε2_at_633_nm": 0.16, "colour_CIELAB": {"L*": 83, "a*": 0, "b*": 4, "C*": 4}, "sunlight_absorbed_by_an_opaque_piece_percent": 34, "daylight_through_a_10_nm_film_percent": 15, "width_of_hyperbolic_range_eV": 0.0, "absorption_of_a_small_sphere_in_water_um2_per_um3": {"400 to 700 nm": 10, "700 to 1350 nm": 3.1}, "mean_interband_ε2_from_800_to_2500_nm": 64}, "ground_state": {"method": "r²SCAN", "program": "dft", "energy_above_hull_meV_per_atom": 43, "magnetic_order": "none"}, "notes_on_the_results": {"notes": ["The free electrons' plasma energy is 4.71 eV (4.4 along a, 5.0 along b and 4.7 along c). The plasmon is given for light polarised along b, where the crystal conducts best. That polarisation's ε₁ first rises through zero at 3.66 eV, but with an ε₂ of 19 that is too damped to count as a plasmon. The lowest zero that is sharp, or has little loss, is the plasmon at 11.78 eV.", "For light polarised along b, the ε₂ of the transitions between bands is already over 1 at 0.3 eV, the lowest energy that is looked at, so no onset is given. A clear window, in which it stays under 1 just above the plasmon, is looked for only where the plasmon lies under 5 eV.", "At 633 nm, depending on the polarisation, it reflects 64% along a, 63% along b and 65% along c, a contrast of 2 points.", "The absorption of a small sphere of it in water has no strong, clear peak between 0.5 and 5 eV, but rises to 31 μm² per μm³ by 5 eV. The sphere's plasmon needs ε₁ near −3.5 and a small ε₂.", "From 2.95 eV to 3.32 eV, ε₁ is negative for one polarisation and positive for another, and that is the widest of several such stretches. But to count as hyperbolic it has to be larger in size than ε₂ in both, and no such range is 0.05 eV wide. Within that stretch it comes nearest at 3.08 eV, where ε is −1.1 + 21i along a, −1.1 + 21i along b and 0.38 + 21i along c."]}, "run_times": {"this_property": ["r²SCAN single point with independent-particle optics (12 atoms, 320 k-points, 160-point k-mesh for the optics, 197 bands, k·p interpolation between the k-points): 3.5 min on 4 vCPUs (AMD EPYC)."]}}